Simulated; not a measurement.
{"formula": "YCu2O4", "space_group": "I4_1/a", "property": "electric field gradients and quadrupole couplings", "method": {"name": "r²SCAN", "program": "dft", "known_error": "In our tests on 74 crystals, none a known magnet or with a U, 83 quadrupole couplings lay typically 10% from the measured ones, but small ones can be far off, and in four salts with nearly degenerate d orbitals Fe's Mössbauer splittings were mostly 1.6 to 3 times too large."}, "notes": ["The gradients are for atoms at rest. Vzz is the tensor's principal value of largest size. A coupling is the size of eQVzz/h, for the isotope's tabulated quadrupole moment Q (Stone, IAEA, INDC(NDS)-0833, 2021).", "The remaining notes are on the crystal's structure and ground state.", "r²SCAN can choose the wrong magnetic order, or give one to a crystal that really has none."], "caution": "The crystal's structure or ground state is in some doubt; see the notes after the results.", "values": {"sites": {"Y": {"Vzz_1e21_V_per_m2": 1.49, "asymmetry": 0.1}, "Cu": {"Vzz_1e21_V_per_m2": -9.4, "asymmetry": 0.19, "isotope": "63Cu", "quadrupole_coupling_size_MHz": 50.0, "highest_NQR_line_MHz": 25.2}, "O": {"Vzz_1e21_V_per_m2": 9.37, "asymmetry": 0.69, "isotope": "17O", "quadrupole_coupling_size_MHz": 5.8, "highest_NQR_line_MHz": 1.61}}}, "structure": {"origin_choice": 2, "cell": {"a": 5.637, "c": 9.561}, "sites": [["Y", "4a", 0, 0.25, 0.125], ["Cu", "8d", 0, 0, 0.5], ["O", "16f", 0.1465, 0.0405, 0.3232]], "relaxed_in": "r²SCAN", "starting_structure": "a calculated one from the Alexandria database"}, "ground_state": {"method": "r²SCAN", "program": "dft", "energy_above_hull_meV_per_atom": 0, "magnetic_order": "antiferromagnetic"}, "notes_on_the_results": {"notes": ["By Löwdin's projections, Cu's d orbitals hold 9.19 electrons, and dxy + dx²−y² − (dxz + dyz)/2 − dz² is −0.65, with z along the axis of Vzz. These counts move charge from anions to cations, so they compare only between sites with like neighbours, and to about 0.03 electron. A positive imbalance makes Vzz more positive, but uneven p orbitals, which aren't counted, often outweigh it.", "The gradients are those of the magnetic state, whose order, uneven filling of the orbitals or slight distortion can give a site a gradient or an asymmetry that the structure's symmetry forbids. Where it makes a site's atoms differ, the largest is given. Vzz runs from −9.40 to −4.85 at Cu. An NQR line leaves out the hyperfine field of that order, which would split it.", "The remaining notes are on the crystal's structure and ground state.", "In its magnetic order, a distortion strains the crystal by up to 1.8% and shifts atoms by up to 0.05 Å, which is averaged out in the structure that is given.", "Without a U, the gap in r²SCAN of a compound with moments on an open d shell can be several times too narrow."]}, "run_times": {"this_property": ["r²SCAN single point with electric field gradients (14 atoms, 245 k-points, spin-polarised): 31 s on 16 vCPUs (AMD EPYC).", "r²SCAN single point (14 atoms, 245 k-points, spin-polarised): 36 s on 16 vCPUs (AMD EPYC).", "Together these used 18 vCPU-minutes."]}}